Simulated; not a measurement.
{"formula": "Ba2BiMnO6", "space_group": "Fm-3m", "property": "band gap", "method": {"name": "HSE06, without phonons or spin–orbit coupling", "program": "dft", "known_error": "In our tests HSE06 left no gap in two magnets that are measured to have one of about 1 eV or more."}, "notes": ["The calculation keeps the crystal's symmetry, so it could miss a gap that needs orbitals or charges to order, or atoms to pair.", "The remaining notes are on the crystal's structure and ground state.", "r²SCAN+U can choose the wrong magnetic order, or give one to a crystal that really has none."], "caution": "The crystal's structure or ground state is in some doubt; see the notes after the results.", "structure": {"cell": {"a": 8.247}, "sites": [["Ba", "8c", 0.25, 0.25, 0.25], ["Bi", "4a", 0, 0, 0], ["Mn", "4b", 0.5, 0.5, 0.5], ["O", "24e", 0.2608, 0, 0]], "relaxed_in": "r²SCAN+U (U = 1.7 eV on Mn)", "starting_structure": "a calculated one from the Alexandria database"}, "values": {"band_gap_eV": 0.0, "sizes_of_the_largest_moments_within_atomic_spheres_μB": {"Mn": 3.16}}, "ground_state": {"method": "r²SCAN+U", "program": "dft", "energy_above_hull_meV_per_atom": 52, "band_gap_eV": 0.0, "band_gap_with_spin_orbit_eV": 0.0, "magnetic_order": "antiferromagnetic"}, "notes_on_the_results": {"notes": ["The remaining notes are on the crystal's structure and ground state.", "The crystal comes out as a metal with its U, which suits insulators: a U favours moments, and an order of charges or orbitals that would open a gap can be missed."]}, "run_times": {"this_property": ["HSE06 single point with band energies (20 atoms, 64 k-points, bands at 5 k-points, spin-polarised): 61 s on 16 vCPUs (AMD EPYC).", "HSE06 single point with band energies (20 atoms, 64 k-points, bands at 5 k-points, spin-polarised): 42 s on 32 vCPUs (AMD EPYC).", "PBEsol+U single point, 6 runs (20 atoms, 16 k-points, spin-polarised): 6 to 12 s each on 4 vCPUs (AMD EPYC), summing to 60 s.", "PBEsol+U search for the lowest filling of the orbitals (20 atoms, 16 k-points, spin-polarised, light settings): 7 s on 4 vCPUs (AMD EPYC).", "Together these used 43 vCPU-minutes."]}}